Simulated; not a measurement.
{"formula": "YTaCo2Sb2", "space_group": "Pmn2_1", "property": "refractive index and optical absorption", "method": {"name": "r²SCAN by independent particles, moved to HSE06's gap, without excitons, local fields, phonons or spin–orbit coupling", "program": "dft", "known_error": "In our tests on 54 crystals with direct gaps over 1.2 eV, it missed the refractive index measured below the gap by 3% on average, while Abbe numbers were about a quarter too high, and absorption near the edge was often only half the measured."}, "notes": ["If p, d or f levels of Sb form a band edge, spin–orbit coupling mixes them, which can brighten a weak or forbidden transition, though not one that parity forbids, and can shrink the spread between polarisations.", "The onsets share the error of HSE06's gap. In our tests on eight compounds of Cr, Fe, Co or Ni without moments, HSE06's gap was always wider than the measured one, by 0.5 to 2.3 eV, about as much as it lay above plain r²SCAN's.", "Coordinates of k are in the reciprocal axes of the conventional cell.", "The remaining notes are on the crystal's structure and ground state.", "r²SCAN puts the magnetic metals Cr, Fe and Co too low in energy beside many of their compounds, so one that has been made can seem unstable, most of all where that element is among its competing phases."], "caution": "The crystal's structure or ground state is in some doubt; see the notes after the results.", "structure": {"cell": {"a": 4.288, "b": 8.696, "c": 6.112}, "sites": [["Y", "2a", 0, 0.121, 0], ["Ta", "2a", 0, 0.6199, 0.0133], ["Co", "2a", 0, 0.3911, 0.2719], ["Co", "2a", 0, 0.8445, 0.2309], ["Sb", "2a", 0, 0.1381, 0.4995], ["Sb", "2a", 0, 0.6217, 0.5173]], "relaxed_in": "r²SCAN", "starting_structure": "a calculated one from the Open Quantum Materials Database"}, "values": {"refractive_index_at_long_wavelengths": 4.08, "electronic_permittivity": 16.6, "refractive_index_at_589_nm": 5.61, "refractive_index_at_589_nm_by_polarisation": {"along a": 5.66, "along b": 5.52, "along c": 5.64}, "birefringence_at_long_wavelengths": 0.076, "birefringence_at_589_nm": 0.145, "abbe_number": null, "onset_of_direct_absorption_at_1_per_μm_eV": 1.53, "onset_above_band_gap_eV": 0.15, "onset_of_direct_absorption_at_10_per_μm_eV": 1.96, "direct_absorption_at_589_nm_per_μm": 22, "efficiency_of_an_ideal_solar_cell_0.5_μm_thick_by_direct_absorption_percent": 28.3}, "ground_state": {"method": "r²SCAN", "program": "dft", "energy_above_hull_meV_per_atom": 86, "magnetic_order": "none"}, "notes_on_the_results": {"notes": ["Every transition is moved up by 0.29 eV, which makes the least direct gap 1.40 eV, as in HSE06. The band gap in HSE06 is 1.37 eV, and without phonons nothing is absorbed between the two.", "The transition across r²SCAN's least direct gap, at a point near k = (0, 0, 0.45), is weak: its Kane energy 2|p|²/m is 0.10 eV, as a mean over polarisations (0.00 along a, 0.05 along b and 0.26 along c). That is summed over the 2 transitions within about 0.03 eV of the lowest. The first transition at that point whose mean Kane energy is 1 eV or more lies 0.74 eV higher.", "Some polarisation reaches 1 per μm at 1.44 eV, and at 1.62 eV all of them do, a spread of 0.18 eV. By axis, it is first reached at 1.44 eV along a, 1.62 eV along b and 1.52 eV along c.", "Up to 8 eV, the mean ε₂, smoothed by 0.1 eV, has a peak of 25 at 2.7 eV.", "Light of 589 nm lies above the direct gap, so the index there is the real part of a complex one, which we haven't tested and which can change fast with the wavelength. The mean index doesn't rise from 656 nm to 486, where it is 5.40 and 5.31, so it has no Abbe number.", "Sunlight (AM1.5G) offers 33.9 mA/cm² above the band gap of 1.37 eV, of which a film 500 nm thick on a mirror, with no reflection at its front, absorbs 28.6. With only the radiative loss of a perfect absorber with that gap, a film's efficiency would be 28.3%.", "The remaining notes are on the crystal's structure and ground state.", "Without spin–orbit coupling, a narrow gap in r²SCAN of a compound of Sb, Te, Hg or Tl can be too wide as well as too narrow."]}, "run_times": {"this_property": ["HSE06 single point with band energies (12 atoms, 105 k-points, bands at 14 k-points): 62 s on 16 vCPUs (AMD EPYC).", "r²SCAN single point with independent-particle optics (12 atoms, 80 k-points, 40-point k-mesh for the optics, 173 bands, k·p interpolation between the k-points): 2.1 min on 4 vCPUs (AMD EPYC).", "r²SCAN single point with independent-particle optics (12 atoms, 80 k-points, 1 k-point for the optics, 58 empty bands): 48 s on 4 vCPUs (AMD EPYC).", "Together these used 28 vCPU-minutes."]}}